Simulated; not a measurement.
{"material": "YPt₂ on Ge(001)", "family": "metallic compounds on silicon and germanium", "design": {"semiconductor": "Ge", "face": "(001)", "contact": "YPt2"}, "name": "YPt₂ on Ge(001)", "semiconductor": "Ge", "semiconductor_face": "(001)", "contact": "YPt2", "contact_structure": "relaxed from COD 2310882", "contact_space_group": "Fd-3m", "spin": "none, so any magnetic order is left out", "terminating_element": null, "segregated_element": null, "method": "Periodic cells of alternating semiconductor and contact, each with two interfaces and its own orientation of the contact, which takes the strain. The learned potential PET-MAD chose each cell's endings and arrangement. Our DFT code then relaxed all but the semiconductor's middle in r²SCAN (PAW, 480 eV). A barrier joins r²SCAN's Fermi level to the bulk's HSE06 band edges through the electrostatic potential in that middle, with spin–orbit coupling in the valence edge. It and the interface energy are means of the cell's two interfaces. The interface energy is against the bulk semiconductor and the strained contact, whose strain energy is the learned potential's, at the chemical potentials given, and against the pure element for any added atoms. A relaxation has settled once its forces are under 0.12 eV/Å and the next step promises under 0.03 eV, or once they are under 0.35 eV/Å and two steps have gained under 0.03 eV.", "check_against_measurements": {"summary": "This method failed its comparison with measurements on such contacts. Against published barriers of 12 compound contacts on Si and Ge, half of them sputtered nitrides and most with one reading, it was 0.30 eV off (root mean square). The difference between two contacts was 0.36 eV off, which is worse than the 0.26 eV of predicting none, and had the right sign in only 7 of 18 pairs that differ by 0.2 eV or more. Three of the nitrides, including the worst miss, had an amorphous layer at the interface, which the calculation lacks, but it fails without them too. SiGe and interface energies are unchecked. So these values are this method's, and aren't known to be a real contact's.", "properties": {}}, "known_limit": "In the comparison with measurements, six of the seven contacts on Ge whose electron barriers were calculated under 0.35 eV measure 0.49 to 0.60 eV. So a low calculated electron barrier on Ge, or a high one for holes, is probably not a real contact's.", "notes": ["every interface is clean and at 0 K; the search lets the outer 3 to 4 Å of each crystal mix, which for a reactive metal can take up most or all of the contact, as that may be only 11 Å thick", "the search is short and can miss the lowest arrangement, and the barriers have no image lowering or band bending", "the k-mesh is shifted to leave out the zone's centre, so states at a band's very edge aren't sampled; a negative barrier means that the Fermi level lies in the band, and its size is rough", "VASP supplied the band edges' small steps from the k-mesh to the true extrema, and the spin–orbit shift"], "caution": "Some of these results are doubtful; see the notes after them.", "electron_barrier_eV": 0.42, "hole_barrier_eV": 0.23, "hse06_band_gap_eV": 0.65, "interface_energy_J_per_m2": 0.31, "values_are": "means over the cells", "cells_without_a_result": 0, "barrier_standard_error_eV": 0.08, "barrier_standard_error_is": "from the 0.14 eV by which such a contact's cells usually scatter", "chemical_potentials_against_the_elements_eV": {"Ge": 0.0, "Y": -1.78, "Pt": -0.89}, "cells": [{"contact_face": "(111)", "contact_strains_percent": [5.0, 1.0], "area_angstrom2": 80.5, "formula": "Ge89Pt40Y23", "electron_barrier_eV": 0.56, "hole_barrier_eV": 0.09, "interface_energy_J_per_m2": 0.33, "k_mesh": [6, 2, 1], "largest_force_eV_per_angstrom": 0.088, "relaxation_settled": true, "thickest_mixed_layer_angstrom": 3.0, "contact_atoms": 63, "contact_atoms_over_3.6_angstrom_from_the_semiconductors": 34, "structure_from_the_learned_potential": {"lattice_angstrom": [[4.013, 4.013, 0.0], [-12.04, 8.027, 0.0], [-3.443, 4.335, 40.784]], "species": ["Pt", "Pt", "Pt", "Pt", "Pt", "Pt", "Pt", "Pt", "Pt", "Ge", "Y", "Y", "Ge", "Pt", "Pt", "Y", "Y", "Pt", "Ge", "Ge", "Ge", "Y", "Ge", "Y", "Ge", "Ge", "Ge", "Ge", "Ge", "Ge", "Ge", "Ge", "Ge", "Ge", "Ge", "Ge", "Ge", "Ge", "Ge", "Ge", "Ge", "Ge", "Ge", "Ge", "Ge", "Ge", "Ge", "Ge", "Ge", "Ge", "Ge", "Ge", "Ge", "Ge", "Ge", "Ge", "Ge", "Ge", "Ge", "Ge", "Ge", "Ge", "Ge", "Ge", "Ge", "Ge", "Ge", "Ge", "Ge", "Ge", "Ge", "Ge", "Ge", "Ge", "Ge", "Ge", "Ge", "Ge", "Ge", "Ge", "Ge", "Ge", "Ge", "Ge", "Ge", "Ge", "Ge", "Ge", "Ge", "Ge", "Ge", "Ge", "Ge", "Ge", "Ge", "Ge", "Ge", "Ge", "Ge", "Ge", "Ge", "Ge", "Ge", "Ge", "Ge", "Ge", "Pt", "Y", "Y", "Y", "Y", "Pt", "Y", "Pt", "Pt", "Pt", "Ge", "Pt", "Pt", "Pt", "Pt", "Pt", "Pt", "Pt", "Pt", "Y", "Y", "Y", "Pt", "Pt", "Pt", "Y", "Y", "Y", "Pt", "Pt", "Pt", "Pt", "Pt", "Pt", "Pt", "Pt", "Pt", "Y", "Y", "Y", "Pt", "Pt", "Pt", "Y", "Y", "Y"], "cartesian_positions_angstrom": [[-4.462, 3.811, -15.467], [-10.552, 7.996, -15.369], [-5.807, 9.333, -15.226], [0.147, 5.207, -15.341], [-8.448, 10.179, -15.246], [-4.827, 6.602, -15.171], [-1.763, 3.186, -15.329], [0.902, 2.623, -15.285], [-7.048, 4.717, -14.991], [-8.37, 6.406, -13.411], [-2.095, 6.096, -13.47], [2.454, 4.896, -13.465], [-4.89, 4.906, -13.332], [-0.246, 3.706, -12.997], [-6.904, 10.575, -12.903], [-9.722, 9.202, -12.947], [-5.771, 7.744, -12.668], [-7.007, 4.864, -11.938], [0.066, 2.017, -11.233], [-0.632, 5.093, -10.984], [-7.682, 9.424, -10.859], [-4.004, 3.985, -10.738], [-3.103, 6.773, -10.659], [-8.872, 6.545, -10.448], [-2.06, 1.686, -10.0], [-5.858, 6.105, -9.966], [-9.938, 9.862, -9.762], [-6.18, 8.318, -8.8], [-1.778, 3.903, -8.804], [-2.118, 8.046, -8.572], [2.06, 3.884, -8.418], [-10.176, 7.853, -8.358], [-3.95, 4.0, -7.266], [-4.151, 8.098, -7.168], [-8.057, 8.065, -7.128], [0.005, 3.971, -7.113], [3.974, 4.018, -6.943], [-0.013, 2.035, -5.627], [-8.011, 6.054, -5.689], [-8.03, 10.008, -5.634], [0.007, 6.036, -5.737], [-4.016, 6.033, -5.762], [-6.02, 10.033, -4.257], [-2.007, 6.02, -4.257], [-6.02, 6.02, -4.257], [2.007, 2.007, -4.257], [-2.007, 2.007, -4.257], [-10.033, 8.027, -2.838], [-2.007, 8.027, -2.838], [-6.02, 8.027, -2.838], [2.007, 4.013, -2.838], [-2.007, 4.013, -2.838], [-4.013, 8.027, -1.419], [0.0, 4.013, -1.419], [-4.013, 4.013, -1.419], [-8.027, 8.027, -1.419], [4.013, 4.013, -1.419], [-8.027, 6.02, 0.0], [0.0, 6.02, 0.0], [-4.013, 6.02, 0.0], [-8.027, 10.033, 0.0], [0.0, 2.007, 0.0], [-2.007, 6.02, 1.419], [2.007, 2.007, 1.419], [-2.007, 2.007, 1.419], [-6.02, 6.02, 1.419], [-6.02, 10.033, 1.419], [-2.007, 8.027, 2.838], [2.007, 4.013, 2.838], [-2.007, 4.013, 2.838], [-6.02, 8.027, 2.838], [-10.033, 8.027, 2.838], [0.0, 4.013, 4.257], [-8.027, 8.027, 4.257], [4.013, 4.013, 4.257], [-4.013, 4.013, 4.257], [-4.013, 8.027, 4.257], [-0.012, 6.015, 5.672], [-8.024, 10.028, 5.672], [-0.002, 2.01, 5.685], [-4.032, 6.028, 5.691], [-8.018, 6.016, 5.694], [-2.024, 1.992, 7.096], [-6.027, 9.982, 7.101], [-10.023, 10.025, 7.1], [-2.016, 6.044, 7.097], [-6.025, 6.043, 7.154], [-10.025, 7.985, 8.481], [-2.069, 4.019, 8.485], [2.037, 4.003, 8.54], [-6.016, 4.02, 8.556], [-6.042, 8.039, 8.629], [-0.05, 3.971, 9.845], [-11.964, 8.015, 9.961], [-8.126, 7.996, 10.011], [-3.979, 8.084, 10.014], [-4.017, 4.096, 10.007], [-0.002, 5.967, 11.253], [0.094, 2.025, 11.37], [-8.085, 10.032, 11.428], [-7.919, 6.046, 11.544], [-4.16, 6.13, 11.523], [-1.976, 1.596, 12.593], [-6.085, 9.457, 12.732], [-1.963, 6.133, 12.703], [2.008, 2.631, 12.943], [-6.043, 6.581, 13.114], [-4.096, 4.471, 14.281], [-3.85, 8.365, 14.31], [-0.058, 4.292, 14.466], [-8.317, 8.262, 14.511], [-2.143, 2.421, 14.82], [-0.104, 0.326, 15.054], [-6.166, 10.175, 15.053], [-1.929, 6.357, 15.114], [1.904, 2.312, 15.407], [-6.105, 6.534, 15.57], [-5.773, 4.397, 16.884], [-8.202, 5.742, 16.949], [-0.511, 2.886, 17.027], [1.514, 4.884, 17.009], [-4.015, 6.751, 16.897], [-9.819, 8.081, 17.061], [-3.188, 3.587, 17.002], [-7.951, 10.052, 17.139], [-6.532, 7.506, 18.358], [-1.254, 5.636, 18.05], [-0.084, 0.438, 18.724], [-4.216, 5.031, 19.008], [1.07, 3.387, 19.116], [-5.921, 10.254, 19.035], [-3.351, 8.212, 19.447], [-2.33, 2.76, 19.62], [-8.99, 9.342, 19.77], [-2.892, 5.413, 21.282], [2.388, 3.985, 21.444], [-8.235, 6.729, 21.099], [-5.538, 6.134, 21.019], [-0.228, 4.766, 21.076], [-10.92, 7.418, 21.312], [-4.922, 3.432, 21.138], [0.308, 2.077, 21.337], [-6.238, 8.763, 21.273], [-3.6, 8.003, 22.786], [-2.187, 2.646, 22.886], [-9.096, 9.48, 23.034], [-1.243, 5.876, 23.325], [0.063, 0.506, 23.507], [-6.672, 6.99, 23.265], [-4.515, 4.929, 23.867], [0.814, 3.712, 24.528], [-5.856, 10.281, 23.879]]}, "structure_relaxed_in_r2scan": {"lattice_angstrom": [[4.013, 4.013, 0.0], [-12.04, 8.027, 0.0], [-3.451, 4.312, 40.698]], "species": ["Pt", "Pt", "Pt", "Pt", "Pt", "Pt", "Pt", "Pt", "Pt", "Ge", "Y", "Y", "Ge", "Pt", "Pt", "Y", "Y", "Pt", "Ge", "Ge", "Ge", "Y", "Ge", "Y", "Ge", "Ge", "Ge", "Ge", "Ge", "Ge", "Ge", "Ge", "Ge", "Ge", "Ge", "Ge", "Ge", "Ge", "Ge", "Ge", "Ge", "Ge", "Ge", "Ge", "Ge", "Ge", "Ge", "Ge", "Ge", "Ge", "Ge", "Ge", "Ge", "Ge", "Ge", "Ge", "Ge", "Ge", "Ge", "Ge", "Ge", "Ge", "Ge", "Ge", "Ge", "Ge", "Ge", "Ge", "Ge", "Ge", "Ge", "Ge", "Ge", "Ge", "Ge", "Ge", "Ge", "Ge", "Ge", "Ge", "Ge", "Ge", "Ge", "Ge", "Ge", "Ge", "Ge", "Ge", "Ge", "Ge", "Ge", "Ge", "Ge", "Ge", "Ge", "Ge", "Ge", "Ge", "Ge", "Ge", "Ge", "Ge", "Ge", "Ge", "Ge", "Ge", "Pt", "Y", "Y", "Y", "Y", "Pt", "Y", "Pt", "Pt", "Pt", "Ge", "Pt", "Pt", "Pt", "Pt", "Pt", "Pt", "Pt", "Pt", "Y", "Y", "Y", "Pt", "Pt", "Pt", "Y", "Y", "Y", "Pt", "Pt", "Pt", "Pt", "Pt", "Pt", "Pt", "Pt", "Pt", "Y", "Y", "Y", "Pt", "Pt", "Pt", "Y", "Y", "Y"], "cartesian_positions_angstrom": [[-4.362, 3.844, -15.391], [-10.527, 7.995, -15.361], [-5.786, 9.332, -15.189], [0.146, 5.221, -15.297], [-8.407, 10.148, -15.262], [-4.783, 6.624, -15.137], [-1.717, 3.142, -15.318], [0.959, 2.652, -15.286], [-7.03, 4.726, -14.935], [-8.354, 6.447, -13.388], [-2.107, 6.097, -13.438], [2.493, 4.892, -13.453], [-4.918, 4.933, -13.297], [-0.188, 3.693, -13.006], [-6.947, 10.593, -12.909], [-9.755, 9.21, -12.954], [-5.757, 7.77, -12.629], [-7.008, 4.877, -11.904], [0.077, 2.063, -11.179], [-0.709, 5.024, -10.946], [-7.689, 9.509, -10.837], [-4.032, 3.915, -10.695], [-3.128, 6.774, -10.635], [-8.848, 6.581, -10.432], [-2.103, 1.673, -10.048], [-5.84, 6.079, -9.941], [-9.929, 9.847, -9.732], [-6.183, 8.314, -8.786], [-1.779, 3.856, -8.812], [-2.133, 8.0, -8.569], [2.052, 3.898, -8.422], [-10.182, 7.819, -8.347], [-3.972, 3.971, -7.255], [-4.145, 8.089, -7.144], [-8.068, 8.065, -7.118], [-0.001, 3.952, -7.112], [3.97, 4.022, -6.944], [-0.013, 2.026, -5.621], [-8.013, 6.056, -5.686], [-8.03, 10.014, -5.633], [0.01, 6.016, -5.732], [-4.028, 6.002, -5.76], [-6.02, 10.033, -4.257], [-2.007, 6.02, -4.257], [-6.02, 6.02, -4.257], [2.007, 2.007, -4.257], [-2.007, 2.007, -4.257], [-10.033, 8.027, -2.838], [-2.007, 8.027, -2.838], [-6.02, 8.027, -2.838], [2.007, 4.013, -2.838], [-2.007, 4.013, -2.838], [-4.013, 8.027, -1.419], [0.0, 4.013, -1.419], [-4.013, 4.013, -1.419], [-8.027, 8.027, -1.419], [4.013, 4.013, -1.419], [-8.027, 6.02, 0.0], [0.0, 6.02, 0.0], [-4.013, 6.02, 0.0], [-8.027, 10.033, 0.0], [0.0, 2.007, 0.0], [-2.007, 6.02, 1.419], [2.007, 2.007, 1.419], [-2.007, 2.007, 1.419], [-6.02, 6.02, 1.419], [-6.02, 10.033, 1.419], [-2.007, 8.027, 2.838], [2.007, 4.013, 2.838], [-2.007, 4.013, 2.838], [-6.02, 8.027, 2.838], [-10.033, 8.027, 2.838], [0.0, 4.013, 4.257], [-8.027, 8.027, 4.257], [4.013, 4.013, 4.257], [-4.013, 4.013, 4.257], [-4.013, 8.027, 4.257], [-0.006, 6.012, 5.672], [-8.021, 10.026, 5.675], [0.005, 2.012, 5.686], [-4.029, 6.03, 5.692], [-8.016, 6.015, 5.694], [-2.017, 1.994, 7.093], [-6.02, 9.984, 7.104], [-10.017, 10.03, 7.105], [-2.008, 6.036, 7.096], [-6.021, 6.041, 7.155], [-10.022, 7.987, 8.471], [-2.066, 4.012, 8.486], [2.038, 4.01, 8.542], [-6.008, 4.012, 8.551], [-6.033, 8.041, 8.634], [-0.046, 3.98, 9.842], [-11.959, 8.016, 9.954], [-8.127, 7.99, 10.004], [-3.959, 8.081, 10.013], [-4.011, 4.103, 10.007], [0.016, 5.965, 11.263], [0.104, 2.036, 11.361], [-8.098, 10.031, 11.421], [-7.902, 6.05, 11.535], [-4.189, 6.121, 11.518], [-1.952, 1.536, 12.574], [-6.095, 9.424, 12.695], [-1.965, 6.122, 12.7], [2.006, 2.687, 12.946], [-6.042, 6.576, 13.135], [-4.11, 4.505, 14.26], [-3.861, 8.41, 14.244], [-0.066, 4.322, 14.479], [-8.297, 8.285, 14.526], [-2.146, 2.428, 14.786], [-0.109, 0.353, 15.146], [-6.179, 10.242, 14.993], [-1.937, 6.378, 15.107], [1.905, 2.337, 15.435], [-6.14, 6.544, 15.589], [-5.799, 4.399, 16.868], [-8.254, 5.684, 16.939], [-0.532, 2.914, 17.02], [1.491, 4.933, 16.999], [-4.032, 6.795, 16.893], [-9.783, 8.086, 17.052], [-3.201, 3.598, 16.946], [-7.909, 10.029, 17.121], [-6.592, 7.52, 18.344], [-1.284, 5.634, 18.054], [-0.075, 0.458, 18.703], [-4.242, 5.012, 18.966], [1.091, 3.394, 19.079], [-5.937, 10.268, 19.03], [-3.382, 8.205, 19.441], [-2.368, 2.77, 19.601], [-8.983, 9.388, 19.766], [-2.894, 5.432, 21.216], [2.397, 3.97, 21.419], [-8.219, 6.753, 21.046], [-5.54, 6.128, 20.996], [-0.212, 4.759, 21.019], [-10.91, 7.422, 21.277], [-4.919, 3.432, 21.107], [0.328, 2.086, 21.308], [-6.215, 8.765, 21.259], [-3.588, 7.981, 22.754], [-2.182, 2.616, 22.838], [-9.047, 9.476, 23.018], [-1.245, 5.856, 23.252], [0.101, 0.508, 23.467], [-6.699, 6.957, 23.224], [-4.5, 4.902, 23.818], [0.839, 3.677, 24.455], [-5.817, 10.288, 23.842]]}}, {"contact_face": "(100)", "contact_strains_percent": [5.0, 5.0], "area_angstrom2": 64.4, "formula": "Ge68Pt34Y20", "electron_barrier_eV": 0.35, "hole_barrier_eV": 0.3, "interface_energy_J_per_m2": 0.23, "rough_electron_barriers_at_the_semiconductors_upper_and_lower_faces_from_the_field_in_its_middle_eV": [0.51, 0.19], "k_mesh": [4, 4, 1], "largest_force_eV_per_angstrom": 0.068, "relaxation_settled": true, "thickest_mixed_layer_angstrom": 3.3, "contact_atoms": 54, "contact_atoms_over_3.6_angstrom_from_the_semiconductors": 28, "structure_from_the_learned_potential": {"lattice_angstrom": [[8.027, 0.0, 0.0], [0.0, 8.027, 0.0], [-1.282, -2.292, 40.186]], "species": ["Pt", "Pt", "Pt", "Pt", "Y", "Y", "Ge", "Pt", "Pt", "Pt", "Y", "Ge", "Ge", "Pt", "Y", "Ge", "Y", "Y", "Ge", "Ge", "Ge", "Ge", "Ge", "Ge", "Ge", "Ge", "Ge", "Ge", "Ge", "Ge", "Ge", "Ge", "Ge", "Ge", "Ge", "Ge", "Ge", "Ge", "Ge", "Ge", "Ge", "Ge", "Ge", "Ge", "Ge", "Ge", "Ge", "Ge", "Ge", "Ge", "Ge", "Ge", "Ge", "Ge", "Ge", "Ge", "Ge", "Ge", "Ge", "Ge", "Ge", "Ge", "Ge", "Ge", "Ge", "Ge", "Ge", "Ge", "Ge", "Ge", "Ge", "Ge", "Ge", "Ge", "Ge", "Ge", "Ge", "Ge", "Ge", "Pt", "Pt", "Ge", "Pt", "Ge", "Y", "Y", "Pt", "Ge", "Pt", "Pt", "Y", "Y", "Pt", "Pt", "Pt", "Pt", "Y", "Y", "Pt", "Pt", "Pt", "Pt", "Y", "Y", "Pt", "Pt", "Pt", "Pt", "Y", "Y", "Pt", "Pt", "Pt", "Pt", "Y", "Y", "Pt", "Pt", "Pt", "Pt", "Y", "Y"], "cartesian_positions_angstrom": [[5.535, 1.611, -15.783], [1.469, 5.574, -15.811], [7.473, 3.7, -15.865], [3.735, 7.671, -15.59], [1.055, 0.152, -14.631], [4.107, 4.996, -14.448], [7.529, 5.448, -14.009], [6.111, 7.616, -13.923], [3.636, 1.878, -13.812], [1.367, 3.706, -13.76], [6.608, 2.416, -13.34], [1.889, 5.922, -12.592], [1.498, 1.762, -12.288], [5.89, 5.214, -12.186], [4.034, 7.87, -11.857], [4.28, 3.228, -11.681], [7.795, 7.604, -11.312], [0.2, 4.085, -10.776], [6.166, 1.93, -10.28], [2.511, 2.13, -10.041], [2.398, 6.109, -9.996], [5.597, 5.916, -9.869], [5.991, 0.017, -8.614], [1.993, 0.103, -8.611], [5.977, 3.867, -8.567], [2.117, 4.089, -8.511], [8.007, 0.04, -7.153], [8.03, 4.023, -7.148], [3.989, 0.01, -7.145], [4.062, 3.957, -7.04], [4.023, 6.029, -5.694], [4.007, 1.956, -5.653], [-0.002, 6.049, -5.709], [0.003, 2.017, -5.692], [6.02, 2.007, -4.257], [6.02, 6.02, -4.257], [2.007, 2.007, -4.257], [2.007, 6.02, -4.257], [6.02, 4.013, -2.838], [6.02, 8.027, -2.838], [2.007, 4.013, -2.838], [2.007, 8.027, -2.838], [0.0, 0.0, -1.419], [0.0, 4.013, -1.419], [4.013, 0.0, -1.419], [4.013, 4.013, -1.419], [0.0, 2.007, 0.0], [0.0, 6.02, 0.0], [4.013, 2.007, 0.0], [4.013, 6.02, 0.0], [2.007, 6.02, 1.419], [2.007, 2.007, 1.419], [6.02, 6.02, 1.419], [6.02, 2.007, 1.419], [2.007, 8.027, 2.838], [2.007, 4.013, 2.838], [6.02, 8.027, 2.838], [6.02, 4.013, 2.838], [4.013, 4.013, 4.257], [4.013, 0.0, 4.257], [8.027, 4.013, 4.257], [8.027, 0.0, 4.257], [3.987, 6.021, 5.672], [3.995, 2.002, 5.698], [8.044, 6.026, 5.67], [8.04, 2.001, 5.7], [6.016, 6.063, 7.039], [6.016, 1.984, 7.104], [1.999, 6.006, 7.137], [2.003, 1.959, 7.18], [5.906, 4.052, 8.412], [6.119, 8.007, 8.535], [1.896, 3.995, 8.585], [2.132, 7.97, 8.63], [7.794, 4.23, 9.919], [3.966, 4.262, 9.919], [0.095, 7.808, 10.002], [4.203, 7.902, 10.079], [4.192, 2.216, 11.277], [7.714, 5.988, 11.621], [4.274, 5.958, 11.768], [0.321, 1.458, 11.797], [6.66, 3.217, 11.926], [2.092, 7.134, 12.182], [1.893, 4.13, 12.193], [5.598, 0.332, 12.849], [2.499, 1.46, 13.09], [6.242, 5.396, 13.549], [4.542, 3.569, 13.69], [0.355, 7.792, 13.88], [7.578, 2.576, 14.56], [3.317, 6.27, 14.71], [2.331, 3.4, 15.274], [0.252, 5.413, 15.363], [4.225, 1.341, 15.315], [6.17, 7.208, 15.414], [5.401, 4.359, 16.435], [1.47, 0.539, 16.36], [4.249, 7.468, 17.266], [0.374, 3.352, 17.23], [6.293, 1.371, 17.08], [2.334, 5.305, 17.284], [7.471, 6.416, 18.086], [3.398, 2.392, 18.186], [0.214, 1.265, 18.963], [4.412, 5.451, 19.076], [2.294, 7.357, 19.1], [6.301, 3.297, 19.001], [1.325, 4.341, 19.97], [5.368, 0.245, 19.926], [0.298, 7.427, 20.914], [4.31, 3.395, 20.86], [2.187, 1.494, 20.793], [6.494, 5.272, 20.83], [3.249, 6.4, 21.758], [7.293, 2.334, 21.676], [4.258, 1.208, 22.492], [0.446, 5.406, 22.695], [6.306, 7.252, 22.686], [2.383, 3.34, 22.773], [5.274, 4.357, 23.501], [1.257, 0.389, 23.621]]}, "structure_relaxed_in_r2scan": {"lattice_angstrom": [[8.027, 0.0, 0.0], [0.0, 8.027, 0.0], [-1.268, -2.303, 40.189]], "species": ["Pt", "Pt", "Pt", "Pt", "Y", "Y", "Ge", "Pt", "Pt", "Pt", "Y", "Ge", "Ge", "Pt", "Y", "Ge", "Y", "Y", "Ge", "Ge", "Ge", "Ge", "Ge", "Ge", "Ge", "Ge", "Ge", "Ge", "Ge", "Ge", "Ge", "Ge", "Ge", "Ge", "Ge", "Ge", "Ge", "Ge", "Ge", "Ge", "Ge", "Ge", "Ge", "Ge", "Ge", "Ge", "Ge", "Ge", "Ge", "Ge", "Ge", "Ge", "Ge", "Ge", "Ge", "Ge", "Ge", "Ge", "Ge", "Ge", "Ge", "Ge", "Ge", "Ge", "Ge", "Ge", "Ge", "Ge", "Ge", "Ge", "Ge", "Ge", "Ge", "Ge", "Ge", "Ge", "Ge", "Ge", "Ge", "Pt", "Pt", "Ge", "Pt", "Ge", "Y", "Y", "Pt", "Ge", "Pt", "Pt", "Y", "Y", "Pt", "Pt", "Pt", "Pt", "Y", "Y", "Pt", "Pt", "Pt", "Pt", "Y", "Y", "Pt", "Pt", "Pt", "Pt", "Y", "Y", "Pt", "Pt", "Pt", "Pt", "Y", "Y", "Pt", "Pt", "Pt", "Pt", "Y", "Y"], "cartesian_positions_angstrom": [[5.514, 1.606, -15.817], [1.459, 5.539, -15.852], [7.494, 3.617, -15.882], [3.696, 7.682, -15.595], [1.065, 0.051, -14.576], [4.071, 5.023, -14.437], [7.422, 5.393, -14.106], [6.137, 7.585, -13.885], [3.563, 1.968, -13.92], [1.325, 3.828, -13.681], [6.593, 2.404, -13.38], [1.911, 5.982, -12.397], [1.454, 1.804, -12.333], [5.906, 5.226, -12.153], [4.035, 8.007, -11.976], [4.273, 3.236, -11.731], [7.735, 7.678, -11.326], [0.224, 4.09, -10.798], [6.13, 1.994, -10.29], [2.476, 2.079, -10.075], [2.693, 6.059, -9.968], [5.448, 5.927, -9.856], [5.972, 0.045, -8.624], [2.015, 0.046, -8.639], [5.961, 3.886, -8.541], [2.13, 4.046, -8.51], [8.01, 0.018, -7.172], [8.031, 4.046, -7.146], [3.989, 0.016, -7.138], [4.052, 3.941, -7.006], [4.025, 6.032, -5.695], [4.008, 1.946, -5.633], [-0.003, 6.054, -5.706], [0.006, 2.014, -5.718], [6.02, 2.007, -4.257], [6.02, 6.02, -4.257], [2.007, 2.007, -4.257], [2.007, 6.02, -4.257], [6.02, 4.013, -2.838], [6.02, 8.027, -2.838], [2.007, 4.013, -2.838], [2.007, 8.027, -2.838], [0.0, 0.0, -1.419], [0.0, 4.013, -1.419], [4.013, 0.0, -1.419], [4.013, 4.013, -1.419], [0.0, 2.007, 0.0], [0.0, 6.02, 0.0], [4.013, 2.007, 0.0], [4.013, 6.02, 0.0], [2.007, 6.02, 1.419], [2.007, 2.007, 1.419], [6.02, 6.02, 1.419], [6.02, 2.007, 1.419], [2.007, 8.027, 2.838], [2.007, 4.013, 2.838], [6.02, 8.027, 2.838], [6.02, 4.013, 2.838], [4.013, 4.013, 4.257], [4.013, 0.0, 4.257], [8.027, 4.013, 4.257], [8.027, 0.0, 4.257], [3.989, 6.019, 5.676], [4.001, 2.003, 5.701], [8.063, 6.024, 5.672], [8.057, 1.999, 5.702], [6.032, 6.041, 7.025], [6.03, 1.964, 7.094], [2.009, 6.014, 7.161], [2.018, 1.965, 7.192], [5.929, 4.031, 8.408], [6.099, 7.98, 8.515], [1.92, 3.995, 8.609], [2.164, 7.985, 8.659], [7.8, 4.252, 9.943], [4.011, 4.277, 9.936], [0.077, 7.821, 9.979], [4.241, 7.865, 10.108], [4.225, 2.201, 11.263], [7.764, 6.016, 11.639], [4.24, 5.969, 11.82], [0.303, 1.435, 11.782], [6.629, 3.215, 11.918], [2.078, 7.144, 12.205], [1.916, 4.096, 12.098], [5.544, 0.329, 12.897], [2.515, 1.445, 13.076], [6.282, 5.405, 13.559], [4.504, 3.652, 13.672], [0.362, 7.795, 13.902], [7.57, 2.554, 14.532], [3.248, 6.22, 14.735], [2.281, 3.397, 15.248], [0.203, 5.425, 15.382], [4.247, 1.454, 15.326], [6.152, 7.236, 15.409], [5.442, 4.368, 16.41], [1.503, 0.611, 16.358], [4.192, 7.464, 17.197], [0.33, 3.319, 17.194], [6.283, 1.337, 17.091], [2.295, 5.266, 17.292], [7.513, 6.455, 18.07], [3.454, 2.403, 18.215], [0.2, 1.283, 18.986], [4.39, 5.467, 19.049], [2.286, 7.373, 19.074], [6.277, 3.279, 18.985], [1.285, 4.292, 19.956], [5.361, 0.198, 19.936], [0.335, 7.449, 20.934], [4.324, 3.429, 20.866], [2.22, 1.505, 20.788], [6.539, 5.3, 20.738], [3.159, 6.424, 21.738], [7.224, 2.331, 21.692], [4.27, 1.236, 22.505], [0.392, 5.403, 22.7], [6.245, 7.247, 22.598], [2.384, 3.39, 22.733], [5.217, 4.445, 23.49], [1.172, 0.381, 23.652]]}}, {"contact_face": "(311)", "contact_strains_percent": [5.0, -5.0], "area_angstrom2": 48.3, "formula": "Ge47Pt24Y14", "electron_barrier_eV": 0.36, "hole_barrier_eV": 0.3, "interface_energy_J_per_m2": 0.37, "rough_electron_barriers_at_the_semiconductors_upper_and_lower_faces_from_the_field_in_its_middle_eV": [0.3, 0.41], "k_mesh": [6, 4, 1], "largest_force_eV_per_angstrom": 0.06, "relaxation_settled": true, "thickest_mixed_layer_angstrom": 1.7, "contact_atoms": 38, "contact_atoms_over_3.6_angstrom_from_the_semiconductors": 19, "structure_from_the_learned_potential": {"lattice_angstrom": [[4.013, 4.013, 0.0], [-8.027, 4.013, 0.0], [0.904, 1.454, 36.981]], "species": ["Y", "Pt", "Pt", "Pt", "Y", "Pt", "Y", "Pt", "Pt", "Y", "Ge", "Pt", "Ge", "Ge", "Y", "Ge", "Ge", "Ge", "Ge", "Ge", "Ge", "Ge", "Ge", "Ge", "Ge", "Ge", "Ge", "Ge", "Ge", "Ge", "Ge", "Ge", "Ge", "Ge", "Ge", "Ge", "Ge", "Ge", "Ge", "Ge", "Ge", "Ge", "Ge", "Ge", "Ge", "Ge", "Ge", "Ge", "Ge", "Ge", "Ge", "Ge", "Ge", "Ge", "Ge", "Ge", "Ge", "Y", "Pt", "Y", "Ge", "Ge", "Pt", "Pt", "Pt", "Y", "Pt", "Y", "Y", "Pt", "Pt", "Pt", "Pt", "Y", "Pt", "Pt", "Pt", "Y", "Pt", "Y", "Pt", "Pt", "Pt", "Y", "Pt"], "cartesian_positions_angstrom": [[-2.634, 3.931, -16.267], [2.054, 5.086, -15.96], [-1.741, 6.794, -15.833], [0.158, 3.028, -15.726], [-4.929, 6.202, -15.724], [-0.169, 5.316, -14.342], [-7.251, 4.555, -13.802], [-4.419, 3.959, -13.773], [1.936, 3.702, -13.544], [-1.74, 2.791, -13.286], [-4.527, 6.132, -12.589], [-2.073, 5.891, -12.283], [0.217, 4.814, -11.869], [0.3, 2.306, -11.371], [-4.257, 3.711, -10.872], [-1.917, 1.985, -10.142], [-5.693, 6.117, -10.014], [-2.65, 6.051, -9.91], [2.094, 4.081, -8.585], [-2.018, 4.012, -8.585], [-6.071, 4.068, -8.514], [0.027, 4.016, -7.188], [-4.003, 3.954, -7.106], [-0.007, 0.056, -7.059], [-4.013, 6.006, -5.699], [0.006, 2.061, -5.674], [-0.004, 5.981, -5.683], [-2.007, 2.007, -4.257], [-2.007, 6.02, -4.257], [-6.02, 6.02, -4.257], [-2.007, 4.013, -2.838], [-6.02, 4.013, -2.838], [2.007, 4.013, -2.838], [0.0, 0.0, -1.419], [0.0, 4.013, -1.419], [-4.013, 4.013, -1.419], [0.0, 2.007, 0.0], [0.0, 6.02, 0.0], [-4.013, 6.02, 0.0], [-2.007, 6.02, 1.419], [2.007, 2.007, 1.419], [-2.007, 2.007, 1.419], [-6.02, 4.013, 2.838], [2.007, 4.013, 2.838], [-2.007, 4.013, 2.838], [0.0, 4.013, 4.257], [-4.013, 4.013, 4.257], [-8.027, 4.013, 4.257], [-0.005, 6.013, 5.708], [-4.057, 6.014, 5.65], [0.023, 2.014, 5.706], [-2.089, 5.883, 7.083], [2.027, 2.034, 7.162], [-1.964, 1.975, 7.15], [-5.96, 3.925, 8.424], [2.144, 3.983, 8.712], [-1.943, 3.932, 8.746], [-3.982, 1.972, 9.38], [0.15, 0.776, 9.786], [-4.121, 5.545, 10.116], [0.373, 3.234, 10.635], [-6.151, 3.363, 11.089], [-1.993, 3.457, 11.427], [1.736, 1.776, 12.01], [0.192, 5.349, 12.074], [-1.036, 0.495, 12.292], [-4.433, 3.931, 12.798], [-2.202, 5.597, 13.655], [0.27, 3.312, 14.055], [-2.562, 2.553, 14.124], [-4.872, 6.283, 14.252], [-6.735, 4.337, 14.335], [-1.123, 0.665, 15.352], [-4.313, 3.846, 15.997], [-1.389, 3.042, 16.571], [-3.51, 6.923, 16.509], [0.528, 5.122, 16.484], [1.526, 2.108, 16.87], [-1.815, 5.366, 17.775], [-1.064, 0.694, 18.376], [-6.223, 3.808, 18.761], [0.033, 3.765, 18.802], [-4.236, 5.786, 18.875], [-3.295, 2.902, 19.086], [1.48, 2.055, 20.198]]}, "structure_relaxed_in_r2scan": {"lattice_angstrom": [[4.013, 4.013, 0.0], [-8.027, 4.013, 0.0], [0.953, 1.466, 36.964]], "species": ["Y", "Pt", "Pt", "Pt", "Y", "Pt", "Y", "Pt", "Pt", "Y", "Ge", "Pt", "Ge", "Ge", "Y", "Ge", "Ge", "Ge", "Ge", "Ge", "Ge", "Ge", "Ge", "Ge", "Ge", "Ge", "Ge", "Ge", "Ge", "Ge", "Ge", "Ge", "Ge", "Ge", "Ge", "Ge", "Ge", "Ge", "Ge", "Ge", "Ge", "Ge", "Ge", "Ge", "Ge", "Ge", "Ge", "Ge", "Ge", "Ge", "Ge", "Ge", "Ge", "Ge", "Ge", "Ge", "Ge", "Y", "Pt", "Y", "Ge", "Ge", "Pt", "Pt", "Pt", "Y", "Pt", "Y", "Y", "Pt", "Pt", "Pt", "Pt", "Y", "Pt", "Pt", "Pt", "Y", "Pt", "Y", "Pt", "Pt", "Pt", "Y", "Pt"], "cartesian_positions_angstrom": [[-2.652, 3.961, -16.258], [2.001, 5.095, -15.949], [-1.739, 6.791, -15.854], [0.116, 3.03, -15.739], [-4.998, 6.182, -15.707], [-0.188, 5.322, -14.337], [-7.259, 4.532, -13.784], [-4.404, 3.95, -13.781], [1.895, 3.674, -13.524], [-1.714, 2.796, -13.315], [-4.542, 6.126, -12.603], [-2.093, 5.861, -12.234], [0.216, 4.854, -11.875], [0.281, 2.314, -11.327], [-4.251, 3.723, -10.864], [-1.918, 2.001, -10.1], [-5.675, 6.111, -9.982], [-2.698, 6.058, -9.848], [2.096, 4.074, -8.562], [-2.0, 4.042, -8.554], [-6.051, 4.062, -8.481], [0.041, 4.0, -7.161], [-3.987, 3.964, -7.092], [-0.002, 0.052, -7.044], [-4.012, 6.01, -5.696], [0.009, 2.048, -5.663], [-0.002, 5.986, -5.684], [-2.007, 2.007, -4.257], [-2.007, 6.02, -4.257], [-6.02, 6.02, -4.257], [-2.007, 4.013, -2.838], [-6.02, 4.013, -2.838], [2.007, 4.013, -2.838], [0.0, 0.0, -1.419], [0.0, 4.013, -1.419], [-4.013, 4.013, -1.419], [0.0, 2.007, 0.0], [0.0, 6.02, 0.0], [-4.013, 6.02, 0.0], [-2.007, 6.02, 1.419], [2.007, 2.007, 1.419], [-2.007, 2.007, 1.419], [-6.02, 4.013, 2.838], [2.007, 4.013, 2.838], [-2.007, 4.013, 2.838], [0.0, 4.013, 4.257], [-4.013, 4.013, 4.257], [-8.027, 4.013, 4.257], [-0.014, 6.011, 5.69], [-4.08, 6.016, 5.658], [0.005, 2.014, 5.698], [-2.092, 5.912, 7.078], [1.996, 2.051, 7.171], [-1.993, 1.976, 7.134], [-5.902, 3.937, 8.443], [2.165, 4.007, 8.705], [-1.965, 3.94, 8.687], [-4.004, 1.947, 9.411], [0.183, 0.785, 9.778], [-4.096, 5.534, 10.129], [0.388, 3.253, 10.653], [-6.17, 3.389, 11.11], [-2.032, 3.486, 11.307], [1.754, 1.785, 11.995], [0.242, 5.345, 12.089], [-1.018, 0.484, 12.298], [-4.382, 3.914, 12.774], [-2.178, 5.573, 13.618], [0.281, 3.309, 14.035], [-2.531, 2.567, 14.12], [-4.862, 6.272, 14.244], [-6.721, 4.295, 14.287], [-1.089, 0.667, 15.342], [-4.3, 3.848, 15.959], [-1.34, 3.052, 16.558], [-3.488, 6.911, 16.498], [0.534, 5.137, 16.455], [1.553, 2.09, 16.845], [-1.808, 5.359, 17.782], [-1.062, 0.708, 18.364], [-6.243, 3.808, 18.759], [0.075, 3.774, 18.792], [-4.247, 5.8, 18.868], [-3.286, 2.936, 19.048], [1.472, 2.041, 20.219]]}}], "notes_on_the_results": {"notes": ["the chemical potentials given are in the middle of the range that the two crystals allow; the search could add or remove atoms at those, as if from a reservoir, and the interface energy includes what that gained; had the two crystals been their only source, with pure elements left over, the same cells would give about 0.9 J/m², or less if those elements reacted in turn", "at electron barriers under 0.28 eV the Fermi level is inside r²SCAN's own conduction band, whose electrons may hold the barrier up", "in all of its cells the two crystals have mixed, so the interface isn't abrupt: the barrier there is that of the mixed layer found, and not of the contact's own crystal and face, and the interface energy includes the heat of that reaction, as far as this thin cell and short search let it go"]}, "run_times": ["structure search with the learned potential PET-MAD, 3 runs (85 to 152 atoms): 353 to 777 s each on 16 vCPUs (AMD EPYC).", "r²SCAN relaxation in our DFT code, 3 runs (85 to 152 atoms): 88 to 275 s each on 16 vCPUs (AMD EPYC, Intel Xeon).", "r²SCAN single point in our DFT code (152 atoms): 604 s on 60 vCPUs (AMD EPYC).", "r²SCAN single point in our DFT code, 2 runs (85 to 122 atoms): 108 to 165 s each on 16 vCPUs (AMD EPYC)."]}